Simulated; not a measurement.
{"what": "One Ar atom of 50 eV hits bare Cu(111), at 55° from the normal, as an ion from a plasma would", "aimed_at": "point 2 of an evenly scattered sequence, travelling at 36° from the x axis", "series": "Other records change one of the energy, the projectile, the angle, the aim and the surface.", "method": "Born–Oppenheimer dynamics on r²SCAN forces from plane-wave PAW DFT in VASP, at a cutoff of 400 eV, with the PAW files Cu and Ar_GW, the Γ point, Gaussian smearing of 0.2 eV and no dipole correction. Our script moved the atoms by velocity Verlet, with a varying time step. The slab was relaxed in r²SCAN, to forces of 0.03 eV/Å, and starts at rest, with no thermal or zero-point motion. The Ar arrives as a neutral atom with 50 eV far from the surface, and stands for an ion that has been neutralised on its way in. The atoms at the slab's back are on weak springs, with friction and a mass of at least 16 daltons, so that they take up the shock as a deep solid would. Atoms over 5.2 Å to the side of the first contact have a weaker friction, which takes up what would have spread sideways, unless the projectile has touched them or they're off their sites. Spin-polarised states are tried as atoms come loose, but only for H and for those with two or more unpaired electrons when free, and not always for fast ones, which can be taken out from 1 Å beyond a bond's length. If a trial's state is lower, and the atom or group that gains the moment is loose, that gets the difference back as motion, having been pulled back by too high a state. Otherwise the difference is lost. Whatever comes clear of the slab is taken out of the cell, and its energy is corrected for the rest of its way by calculating it and the slab apart. The run ends 60 fs after the last atom had 1 eV or was on its way out, or at a limit of time or steps. It goes on for up to 510 fs after the hardest collision while a halogen, or a projectile heavier than He, is driven in and most of the energy is potential, since it may then rebound. If a bond has changed, an atom other than H is over 2 Å from its place, or the slab has gained or lost an atom, it's then relaxed with its back held, which is a sudden quench.", "surface": "The slab was cut from the bulk crystal, with 5 atomic layers. The lowest 2 are held at the bulk's places. For this impact it was repeated sideways, to 2.58 times the area. The cell is Cu₁₅₅, over 170 Å², and 8.2 Å thick. Here only 31 atoms count as its back, and the rest are free.", "known_errors": "This is one trajectory, and no yield or mean. The first collision changes smoothly with the aim and the energy, but what leaves and what damage stays can change wholly with a shift of a few tenths of an Å, as a real surface's vibrations would bring. The surface is undamaged, where one under a plasma is soon disordered. The electrons stay in their ground state, so an ion's neutralisation energy and any heating of the electrons are left out. The usual cells' sizes and frictions were tested with the learned potential NEP89 and a ZBL repulsion, on 780 impacts of Ar at 25 to 75 eV on 13 surfaces, against cells of about 800 to 1,500 atoms, which for the amorphous ones were wider but no deeper. The projectile's fate was the same in 97%, and the energy that it kept differed by a mean 0.4% of the impact's. Where either cell lost an atom off its top, both lost as many in about 70%. The counts of broken bonds differed by 28% of their mean. In r²SCAN this method passed our check against measured scattering and trapping of noble gases on Pt and W, which doesn't test damage or sputtering. For Xe of 4 to 14 eV on Pt(111), the 89 of 96 trajectories that left at the measured angles lost a mean 47% of their energy, against 53% measured at 800 K (Rettner, Barker and Bethune, Phys. Rev. Lett. 67, 2183 (1991), read off a later replot). Their mean error was 11% of the loss, and 34% of its larger changes, of which 94% had the right sign. That met the mark that we had set beforehand. Of He atoms of 8, 15 and 25 eV on W(100), in a narrower cell of 64 atoms with the c(2×2) reconstruction, 0 of 32, 4 of 32, 9 of 32 weren't reflected, which a thin slab and a short run overstate, against 1%, 6%, 20% measured (van Gorkum and Kornelsen, Radiat. Eff. 52, 25 (1980)). That met the mark that we had set beforehand.", "depths": "Depths count down from the host's top, which is the highest atom of its own elements in the slab at rest, outside any loose molecule, and are negative above that. Bonds are judged by distance.", "first_atoms_near_the_line_of_flight_in_r²SCAN": [{"atom": "Cu", "depth_Å": 0.0, "off_the_line_by_Å": 1.03, "bonded_to": "9 Cu", "its_shortest_bond_Å": 2.51, "Bader_charge_e": -0.03}, {"atom": "Cu", "depth_Å": 0.0, "off_the_line_by_Å": 1.82, "bonded_to": "9 Cu", "its_shortest_bond_Å": 2.51, "Bader_charge_e": -0.03}, {"atom": "Cu", "depth_Å": 0.0, "off_the_line_by_Å": 0.59, "bonded_to": "9 Cu", "its_shortest_bond_Å": 2.52, "Bader_charge_e": -0.03}, {"atom": "Cu", "depth_Å": 2.08, "off_the_line_by_Å": 1.95, "bonded_to": "12 Cu", "its_shortest_bond_Å": 2.52, "Bader_charge_e": 0.03}], "outcome_in_r²SCAN": "The Ar is reflected, and keeps 36.21 eV (72.4% of its energy). Nothing else leaves within 206 fs. No bond is left broken or new.", "the_trajectory_in_r²SCAN": {"fs": 206, "steps": 129, "the_projectile's_greatest_depth_Å": -1.18, "its_closest_approaches_Å": {"Cu": 1.44}, "what_came_clear": [{"what": "Ar", "through": "the top", "clear_after_fs": 101, "kinetic_energy_far_away_eV": 36.21, "degrees_from_the_normal": 63, "turned_by_degrees": 64, "cost_of_the_rest_of_its_way_when_taken_out_eV": 0.02}], "greatest_kinetic_energy_of_one_of_the_slab's_atoms_eV": {"Cu": {"in_the_trajectory": 9.9, "from_a_head-on_collision_of_two_free_atoms": 47.4}}, "where_the_energy_is_at_the_end_eV": {"the_motion_of_all_that_left": 36.21, "the_motion_of_all_that_stayed": 3.8, "potential_energy": 2.98, "taken_up_by_friction": 6.78, "lost_by_the_total's_error": 0.22}, "some_steps": {"columns": ["fs", "the projectile's depth, Å", "its kinetic energy, eV", "its nearest atom, Å", "the slab's kinetic energy, eV", "the potential energy, eV"], "rows": [[0.8, -3.83, 50.03, "Cu 4.04", 0.0, -0.03], [5.0, -3.46, 49.99, "Cu 3.66", 0.0, -0.03], [9.2, -3.09, 49.93, "Cu 3.20", 0.0, 0.01], [13.4, -2.71, 49.77, "Cu 2.83", 0.0, 0.13], [17.6, -2.34, 49.41, "Cu 2.57", 0.0, 0.46], [21.8, -1.98, 48.67, "Cu 2.40", 0.01, 1.19], [26.1, -1.62, 46.48, "Cu 1.85", 0.05, 3.31], [30.6, -1.31, 36.41, "Cu 1.46", 1.27, 12.2], [31.6, -1.26, 33.94, "Cu 1.44", 2.36, 13.63], [45.8, -1.32, 32.78, "Cu 1.72", 8.72, 8.32], [66.0, -2.29, 35.74, "Cu 2.55", 8.91, 5.15], [80.8, -3.16, 36.18, "Cu 3.24", 6.4, 7.16], [100.5, -4.32, 36.23, "Cu 4.37", 4.97, 8.01], [146.4, null, null, null, 3.36, 5.51], [188.2, null, null, null, 3.41, 3.95]]}}, "the_hardest_collision": {"about": "The step with the greatest force on the projectile, before anything had left. Its potential energy counts from the slab at rest and the projectile far away, and is a single point in each method on r²SCAN's structures. ", "fs": 31.6, "depth_Å": -1.26, "nearest_atom": "Cu", "distance_Å": 1.44, "r²SCAN_force_eV_per_Å": 54.8, "the_projectile's_kinetic_energy_eV": 33.94, "potential_energy_eV": {"r²SCAN": 13.63, "r²SCAN+rVV10": 13.42, "PBEsol": 13.04, "RPBE": 14.6}, "the_methods'_spread": "1.56 eV, which is 3% of the impact's energy"}, "starting_structure": {"about": "36 atoms at and beneath the first contact, relaxed in r²SCAN. All places are in Cartesian Å, with x and y from the aim, and z from the host's top. The line of flight crosses x = y = 0 at z = 2.00.", "cell": [[13.081, 5.035, 0.0], [-10.901, 8.811, 0.0], [0.0, 0.0, 22.2]], "atoms": ["Cu -1.43 -0.08 0.00", "Cu 0.75 -1.35 0.00", "Cu -1.44 -2.60 0.00", "Cu 0.75 1.18 0.00", "Cu -3.61 -1.34 0.00", "Cu -1.44 2.43 0.00", "Cu -3.61 1.17 0.00", "Cu 0.75 -3.86 0.00", "Cu 2.93 -0.08 0.00", "Cu -3.61 -3.86 0.00", "Cu 2.93 -2.60 0.00", "Cu -1.43 -5.11 0.00", "Cu 0.75 3.70 0.00", "Cu 2.93 2.43 0.00", "Cu -5.80 -0.09 0.00", "Cu -3.61 3.70 0.00", "Cu 0.02 -0.08 -2.08", "Cu -2.16 -1.34 -2.08", "Cu 0.03 -2.60 -2.08", "Cu -2.16 1.18 -2.08", "Cu 2.21 -1.34 -2.08", "Cu 0.02 2.43 -2.08", "Cu -2.16 -3.86 -2.08", "Cu -4.33 -0.08 -2.08", "Cu 2.20 1.18 -2.08", "Cu -4.34 -2.60 -2.08", "Cu 2.20 -3.87 -2.08", "Cu -2.16 3.70 -2.08", "Cu 0.02 -5.12 -2.08", "Cu -4.34 2.43 -2.08", "Cu -0.71 -1.34 -4.15", "Cu -0.70 1.18 -4.16", "Cu -2.89 -0.08 -4.16", "Cu 1.48 -0.08 -4.16", "Cu -2.88 -2.60 -4.16", "Cu 1.47 -2.60 -4.16"]}, "run_times": ["r²SCAN relaxation in VASP (155 atoms): 2,697 s on 32 vCPUs (Intel Xeon).", "single points of a free atom or molecule in VASP, in several spin states (r²SCAN) (1 atoms): 32 s on 16 vCPUs (AMD EPYC).", "a leg of a r²SCAN trajectory in VASP, 2 runs (156 atoms): 9,251 to 12,186 s each on 32 vCPUs (AMD EPYC).", "single points in VASP (r²SCAN, r²SCAN+rVV10, PBEsol, RPBE), 2 runs (155 to 156 atoms): 1,386 to 1,502 s each on 32 vCPUs (AMD EPYC).", "single points of a free atom or molecule in VASP, in several spin states (r²SCAN, r²SCAN+rVV10, PBEsol, RPBE) (1 atoms): 54 s on 16 vCPUs (AMD EPYC).", "r²SCAN single point in VASP, with Bader's charges by critic2 (155 atoms): 992 s on 32 vCPUs (Intel Xeon)."]}